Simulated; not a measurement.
{"formula": "PbSe2", "space_group": "I4/mcm", "property": "core-level shift in X-ray photoemission", "of": {"line": "Se 3d", "reference": "2H-NbSe₂, in space group 194"}, "method": {"name": "r²SCAN without spin–orbit coupling, with a core electron lifted to the Fermi level on one atom in a supercell of 48 atoms, and the valence electrons relaxed (ΔSCF). Our own script subtracts the reference crystal's result", "program": "VASP 6.6.1", "known_error": "In our tests on 43 lines of metals it missed the measured shifts by 0.3 eV on average, and Pd's and Pt's in intermetallics were about 0.6 too high."}, "notes": ["A positive shift is a higher binding energy than the reference's. The initial-state part is from the level's depth in the ground state, and the screening part is positive where the hole is screened less well than in the reference. Satellites, vibrations and surfaces are left out.", "The level's depth is from the crystal's own cell, and the screening part from two runs of the supercell with the same settings, with the hole and without. There the hole's atom is a species of its own, and the others may have softer PAW files.", "The reference was calculated at its measured structure."], "caution": "Some of these results are doubtful; see the notes after them.", "structure": {"cell": {"a": 6.445, "c": 7.728}, "sites": [["Pb", "4a", 0, 0, 0.25], ["Se", "8h", 0.1303, 0.6303, 0]], "relaxed_in": "r²SCAN+rVV10", "starting_structure": "a calculated one from the Materials Project"}, "values": {"binding_energy_from_the_fermi_level_eV": 54.24, "binding_energy_shift_eV": 1.14, "initial_state_part_eV": 0.94, "screening_part_eV": 0.21, "counted_from": "the Fermi level", "reference_counted_from": "the Fermi level"}, "ground_state": {"method": "r²SCAN+rVV10", "program": "our DFT code", "energy_above_hull_meV_per_atom": 31, "magnetic_order": "none"}, "notes_on_the_results": {"notes": ["The supercell has few carriers with which to screen the hole, and its Fermi level rises by 0.3 eV, so the energy may be too high by up to that much.", "The remaining notes are on the crystal's structure and ground state.", "The ground state's bands, in r²SCAN+rVV10, touch or overlap only slightly, and that functional can close a real gap."]}, "run_times": {"this_property": ["VASP, r²SCAN ground state with its core levels, 2 runs (6 atoms): 40 s (576 k-points) and 56 s (784 k-points) on 16 vCPUs (AMD EPYC).", "VASP, r²SCAN ΔSCF core-level binding energy from a ground state and a core-hole run, 2 runs: 7.0 min (48 atoms, 16 k-points) and 11 min (54 atoms, 3×3×3 k-mesh) on 16 vCPUs (AMD EPYC).", "Together these used 5.3 vCPU-hours.", "Its runs, timed or not, include those on its reference."]}}